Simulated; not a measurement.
{"molecule": "SeS", "what": "The cross section and rate for the ionisation of selenium monosulfide by electrons, with its polarisability, in the gas", "formula": "SSe", "about": "Each species is calculated as one molecule in vacuum, in its lowest form found. Molecules are chosen to fill series, and some have never been made.", "series": ["The ions of MS, in the gas"], "method": {"structure": "The lowest form found of the neutral, a triplet, from starts that the learned potential OrbMol-v2 proposed. It was relaxed in ωB97X-D3(BJ), in PySCF.", "cross_section": "The binary-encounter-Bethe (BEB) model of Kim and Rudd (Phys. Rev. A 50, 3954), a formula with no fitted constant, on the binding and kinetic energies of Hartree–Fock orbitals from PySCF 2.15.1. Those are in def2-TZVP. The level with the largest share (94%) of the orbital that ωB97X-D3(BJ)'s ion lacks is moved to ωB97M-V's vertical ionisation energy, as is any that lies above that, and the others keep Hartree–Fock's energies, which are often too deep. The rates depend strongly on those levels, so they're rougher than the peak. It's the total over all the ions that a collision gives, but leaves out excitation followed by autoionisation. Orbitals of like energies are listed together. Atoms beyond Ne have that basis uncontracted, and SBKJC core potentials, after Huo and Kim (Chem. Phys. Lett. 319, 576). Ionisation from those cores is left out.", "on_G₀W₀'s_levels": "The same sum, on ωB97X-D3(BJ)'s orbitals in that basis, with their binding energies from PySCF's G₀W₀ (density-fitted, by analytic continuation), and with no level moved. Each estimates a band of the photoelectron spectrum, without spin–orbit coupling, though beyond about 20 eV a real band often breaks up into satellites. Levels that DFT puts deeper than 40 eV only keep DFT's energies, and are marked so. A level's make-up is Löwdin's, in the free atoms' orbitals. Each spin has levels of its own, which only roughly stand for the ion's multiplets.", "dipole_and_polarisability": "ωB97M-V without its VV10 term, in PySCF, with all electrons in x2c-TZVPPall and diffuse functions. The polarisability is the electronic part alone, from the dipole in small static fields."}, "checks_against_measurements": ["On 13 measured peak cross sections of main-group molecules (etchants, CO2 and halides of Si, Ga, Ge and Sn), BEB on Hartree–Fock's levels is off by a mean of 1.54 Å² (20.6%), and it misses the limits that were set beforehand (20% in values, 50% in their differences, and 85% of those with the right sign). Its mean signed error is -9.8%, and its largest is 3.71 Å². Its differences between related molecules are 38% off, and 10 of the 11 that are clearly not zero have the right sign. On those 13, BEB on G₀W₀'s levels is off by 22.7%, and misses the limits too. On 7 more (alcohols, oxides of nitrogen and C2H2), which are too few to judge, the two are off by 12.5% and 20.6%, or 16.1% and 19.5% with a rough value for SiMe4.", "The rates, and the cross sections away from the peak, aren't checked.", "On 240 measured photoelectron bands up to 20 eV, of 50 small closed-shell molecules with no metal (matched in order), G₀W₀ is off by a mean of 0.24 eV (1.6%) and at most 1.0 eV, which passes the limit of 3% that was set beforehand. On 58 measured first bands of closed shells, many with heavy atoms, G₀W₀ is off by a mean of 0.15 eV (1.3%) and at most 0.5 eV, which passes the limit of 3% that was set beforehand. Radicals' aren't checked.", "On 16 measured polarisabilities (of hydrides, halides, three metallocenes and OsO4), ωB97M-V is off by a mean of 0.31 Å³ (3.6%), which passes the limit of 6% that was set beforehand, as do its trends. It had no case like this one, so this counts as unchecked."], "vertical_ionisation_energy_eV": {"ωB97M-V": 9.19, "PBE0-D3(BJ)": 9.31, "r²SCAN-D4": 9.31, "B2GP-PLYP-D3(BJ)": 9.06, "CCSD(T)": 9.02}, "Hartree–Fock_orbitals_[binding_eV,kinetic_eV,electrons]": [[10.0, 19.6, 2, "moved to the ionisation energy"], [10.5, 14.6, 2], [12.8, 18.6, 1], [13.7, 19.3, 1], [13.8, 16.4, 2], [19.6, 14.0, 1], [23.4, 14.2, 1], [27.5, 11.0, 1], [29.3, 10.8, 1]], "BEB_cross_section_Å²": {"10 eV": 0.172, "12 eV": 0.863, "15 eV": 2.16, "20 eV": 4.13, "30 eV": 6.39, "50 eV": 7.77, "70 eV": 7.74, "100 eV": 7.13, "200 eV": 5.23, "500 eV": 2.89, "1000 eV": 1.7}, "its_peak": {"eV": 58, "Å²": 7.84}, "BEB_rate_coefficient_for_Maxwellian_electrons_m³_per_s": {"kT = 2 eV": {"value": 4e-16, "with_the_methods'_highest_and_lowest_ionisation_energies": [3.8e-16, 4.4e-16]}, "kT = 3 eV": {"value": 2.8e-15, "with_the_methods'_highest_and_lowest_ionisation_energies": [2.7e-15, 3e-15]}, "kT = 5 eV": {"value": 1.6e-14, "with_the_methods'_highest_and_lowest_ionisation_energies": [1.5e-14, 1.6e-14]}, "kT = 10 eV": {"value": 6.8e-14, "with_the_methods'_highest_and_lowest_ionisation_energies": [6.7e-14, 6.9e-14]}}, "on_G₀W₀'s_levels": {"G₀W₀_levels_[binding_eV,kinetic_eV,electrons,make-up]": [[9.3, 19.8, 2, "54% Se 4p, 46% S 3p"], [11.0, 15.3, 2, "52% S 3p, 46% Se 4p"], [12.5, 16.2, 2, "53% S 3p, 45% Se 4p"], [12.6, 18.9, 1, "45% S 3p, 37% Se 4p"], [13.3, 19.3, 1, "46% S 3p, 38% Se 4p"], [18.4, 14.2, 1, "42% S 3s, 41% Se 4s"], [20.0, 14.4, 1, "44% S 3s, 41% Se 4s"], [24.1, 11.0, 1, "44% Se 4s, 41% S 3s"], [24.8, 11.0, 1, "46% Se 4s, 42% S 3s"]], "BEB_cross_section_Å²": {"10 eV": 0.153, "12 eV": 0.719, "15 eV": 2.15, "20 eV": 4.19, "30 eV": 6.65, "50 eV": 8.11, "70 eV": 8.06, "100 eV": 7.43, "200 eV": 5.44, "500 eV": 2.99, "1000 eV": 1.77}, "its_peak": {"eV": 58, "Å²": 8.17}, "BEB_rate_coefficient_for_Maxwellian_electrons_m³_per_s": {"kT = 2 eV": 3.8e-16, "kT = 3 eV": 2.7e-15, "kT = 5 eV": 1.6e-14, "kT = 10 eV": 7e-14}, "agreement": "Its first level, at 9.26 eV, is within 1% of ωB97M-V's vertical ionisation energy without its spin–orbit shift. Its peak is 4% above that on Hartree–Fock's levels, and its rate at kT = 3 eV is 3% below theirs."}, "in_ωB97M-V": {"dipole_moment_D": 0.71, "mean_polarisability_Å³": 7.23}, "atoms_in_ωB97X-D3(BJ)_Å": "Se 0.000 0.000 0.000; S 1.536 -0.270 -1.276", "run_times": ["ωB97X-D3(BJ) relaxations of a neutral species, with its vibrations, and its single points in four functionals and with spin–orbit coupling, and its ions at that structure, its Hartree–Fock orbitals and its dipole in small fields, in PySCF (2 atoms): 133 s on 4 vCPUs (AMD EPYC).", "ωB97X-D3(BJ) single points of a neutral and its cation, with the neutral's Hartree–Fock orbitals and G0W0 levels, in PySCF (2 atoms): 18 s on 4 vCPUs (AMD EPYC)."]}